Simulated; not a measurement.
{"step": "a step that breaks O164–Si199 and Si203–H267 and forms Ga142–O154 and O221–H267, which the search gave in place of Si–H–Si → Si–Si + H on a nearby anion, in a cell of charge +1", "site": "a vacancy of O", "place": "5.9 Å into the amorphous SiO₂ from interface 1, the metal face, (0001), of Al₀.₂₅Ga₀.₇₅N under SiO₂", "stack": "SiO₂ on the polar faces of Al₀.₂₅Ga₀.₇₅N", "model": "The clean cell has 266 atoms and is 11.5 × 11.5 Å in the plane. It repeats 12 Å of Al₀.₂₅Ga₀.₇₅N and 13 Å of amorphous SiO₂, with no vacuum. In the plane the Al₀.₂₅Ga₀.₇₅N has r²SCAN's lattice constant of GaN (a = 3.184 Å). About a quarter of each plane's cations are Al, at random, but its band edges are an ordered alloy's. The film is one small, fully bonded network of about 2.3 g/cm³, which stands in for the glass. Interface 1 has nine Ga–O and three Al–O bonds to the film. Interface 2 has seven N–Si and four N–Ga bonds to the film, with four Ga atoms in the film beside it. Both faces' bonding was chosen by counting electrons, to fill every bond and to offset the crystal's polarisation. The cell has one threefold Al atom and three threefold O atoms. The cell began with the bonds of a model of SiO₂ on the polar faces of GaN. That is one of 48 networks that were annealed by switching bonds under a model of springs, with six H atoms on chosen sorts of site. The learned potential PET-MAD relaxed the lowest, and r²SCAN chose among eight for a low energy, a clean gap, a small field in the channel and a usual density. The cell was aged until 47 anneals and pushes with PET-MAD proposed nothing that r²SCAN put 0.01 eV lower. r²SCAN then relaxed its atoms and its period. A real interface has many local structures, and this is only one.", "method": "Plane-wave PAW DFT in our DFT code, with waves that fade out about a cutoff of 510 eV and end at 561, the one k-point (¼, ¼, ¼) and 0.01 eV of Gaussian smearing. A model of springs sketched routes for this step, with its possible partners and the sides from which they meet. PET-MAD and another learned potential followed those, and proposed 7 routes. The meta-GGA r²SCAN took a single point at each one's top, and relaxed the ends of each, with all atoms free in a fixed lattice. It ran a climbing-image nudged elastic band of five inner images on 1 of them. The screened hybrid HSE06 then relaxed that route's ends and band again. The values in the double range-separated hybrid HISS are single points on HSE06's structures. A charge's periodic images are removed by this study's own solution of Komsa and Pasquarello's model for layered dielectrics. In each structure that model's Gaussian charge was moved across the layers by its fitted dipole over that charge, and by 4 Å at most. The dipole was fitted again there, and that correction is the one used unless it gave a lower energy. A band edge is the bulk's in the same functional, lined up by the potential in its layer. Every functional's start, top and end were solved with a search for lower electronic states. This is one step at one site of one model, and another mechanism can be lower. The energies have no vibrations, tunnelling or temperature.", "known_errors": "Against 10 measured activation energies of H₂'s reaction with dangling bonds and of the H's loss, with zero-point terms, HSE06 was 0.35 eV off on average (16% of their size). That missed our marks, but beat predicting no change between like cases. The others' mean misses were: HISS 0.36 eV (17%), r²SCAN 0.39 eV (18%). At the Si and Ge of a channel, its barriers counted from H₂ in the gas were on average 0.33 eV too low (21%), and its energies to free an H atom 0.48 eV too high (18%). Some of the measured barriers count from H₂ dissolved in the oxide, which could move that first error by 0.1 eV (6%) either way. Those are all in Si, SiGe, SiC or SiO₂, and no other material's, passivant's or step's energy was checked. In 162 cases drawn at random, a wider search from another seed found a top over 0.1 eV lower in r²SCAN for 11, by up to 1.05 eV (65% of its barrier). In 124 cases, VASP's r²SCAN barrier on the same structures differed by 0.01 eV on average (0.9%).", "notes": ["The path was begun for the named step, so a more direct one between these ends can be much lower.", "In HSE06 and r²SCAN the step between the relaxed ends differs from its name, as O164–Si199 also breaks, Si199–H267 is parted at both ends and Si199–Si203 is parted at both ends.", "In HSE06 and r²SCAN H267 starts on Si203 alone, and not midway in a bond.", "In HSE06 and r²SCAN an atom over 5 Å away moves by over 0.4 Å between the ends, so the energies may include a change in the stack itself.", "In HSE06 the path passes a well of at least 0.27 eV, so it is more than one step, and only one of its tops was climbed.", "The two paths differ in whether Ga142–O154 changes, so some of the functionals' spread may come from that."], "conventions": "The reaction energy is the end's less the start's. Each is this route's own local minimum, with the reactants or the products side by side, and their lowest form can lie well under it. Atoms keep their numbers in the clean stack, but for added ones and the site's own H, which follow those, and z runs across the layers. Each near atom is given in one periodic image, so a bond may cross the cell's edge. An IAO charge is an atom's charge in our DFT code's intrinsic atomic orbitals. This thin cell's gap is wider than the bulk's, so it can hold a carrier on atoms that it would leave in a thick layer.", "bonds_in_HSE06": {"broken": ["O164–Si199", "Si203–H267"], "formed": ["Ga142–O154", "O221–H267"]}, "barrier_eV": {"HSE06": 3.59, "HISS": 3.69, "r²SCAN": 3.57}, "reverse_barrier_eV": {"HSE06": 0.56, "HISS": 0.59, "r²SCAN": 0.51}, "reaction_energy_eV": {"HSE06": 3.03, "HISS": 3.1, "r²SCAN": 3.06}, "agreement_of_the_functionals": {"spread_of_the_barrier": "0.12 eV, or 3% of HSE06's barrier", "all_give_the_reaction_energy_one_sign": true}, "paths": {"HSE06": {"distance_along_it_angstrom": [0.0, 1.78, 3.79, 4.95, 6.7, 8.14, 9.44], "uncorrected_energy_eV": [0.0, 0.72, 1.4, 1.13, 3.55, 3.01, 2.96], "lengths_angstrom": {"Ga142–O154": [2.58, 2.6, 2.78, 2.85, 2.82, 2.76, 2.28], "O164–Si199": [1.79, 2.66, 3.62, 3.8, 3.94, 4.11, 4.11], "Si199–Si203": [5.11, 4.75, 3.69, 4.18, 3.27, 2.74, 2.72], "Si199–H267": [4.02, 3.55, 2.21, 1.49, 2.11, 2.7, 3.14], "Si203–H267": [1.47, 1.47, 1.6, 2.9, 2.16, 3.03, 3.39], "O221–H267": [3.06, 3.02, 2.88, 2.72, 1.23, 0.98, 0.99], "O237–H267": [4.07, 3.9, 3.05, 2.55, 2.48, 2.01, 2.41]}}, "r²SCAN": {"distance_along_it_angstrom": [0.0, 1.52, 3.13, 4.53, 6.17, 7.69, 8.97], "uncorrected_energy_eV": [0.0, 0.41, 1.05, 1.31, 3.53, 3.05, 2.99], "lengths_angstrom": {"O164–Si199": [1.79, 2.06, 3.2, 3.83, 3.92, 4.08, 4.1], "Si199–Si203": [5.09, 4.97, 4.32, 3.91, 3.27, 2.74, 2.71], "Si199–H267": [4.01, 3.82, 3.04, 1.52, 2.12, 2.76, 3.11], "Si203–H267": [1.47, 1.47, 1.48, 2.55, 2.18, 3.09, 3.36], "O221–H267": [3.09, 3.04, 2.99, 2.8, 1.23, 0.98, 0.99], "O237–H267": [4.07, 3.92, 3.64, 2.59, 2.48, 2.06, 2.37]}}}, "hydrogen's_vibrations_in_r²SCAN": {"moving_atoms_with_all_others_held": ["H267"], "harmonic_modes_per_cm": {"start": [833, 851, 2260], "top": ["984i", 1032, 1268], "end": [606, 1120, 3129]}, "zero_point_energy_to_add_eV": {"barrier": {"H": -0.102, "D": -0.072}, "reverse_barrier": {"H": -0.158, "D": -0.112}, "reaction_energy": {"H": 0.056, "D": 0.04}}}, "rates": {"about": "Estimates as (kT/h) exp(−barrier/kT), with any zero-point term above, and with no entropy or tunnelling. They are for atoms that already lie as at that end, so the supply of a reactant isn't in them. A barrier under 0.15 eV has none, nor has a path with no top between its ends, or an end that is held or that lies over a dip. The isotope ratio is from the harmonic partition functions of the modes above. An error of 0.1 eV is a factor of 18 at 125 °C, and of 6 at 400 °C.", "forward at 125 °C": {"log10_per_second": {"HSE06": -31.2, "HISS": -32.5, "r²SCAN": -31.0}, "spread_in_decades": 1.5, "rate_over_that_with_D_for_every_moving_H": 2.6}, "forward at 400 °C": {"log10_per_second": {"HSE06": -13.0, "HISS": -13.7, "r²SCAN": -12.8}, "spread_in_decades": 0.9, "rate_over_that_with_D_for_every_moving_H": 1.9}, "reverse at 125 °C": {"log10_per_second": {"HSE06": 7.8, "HISS": 7.5, "r²SCAN": 8.5}, "spread_in_decades": 1.0, "rate_over_that_with_D_for_every_moving_H": 4.2}, "reverse at 400 °C": {"log10_per_second": {"HSE06": 10.1, "HISS": 9.9, "r²SCAN": 10.5}, "spread_in_decades": 0.6, "rate_over_that_with_D_for_every_moving_H": 2.4}}, "electrons_in_HSE06": {"gap of Al₀.₂₅Ga₀.₇₅N, eV": 3.72, "start": {"iao_charges": {"H267": -0.18, "Si203": 1.58, "Si199": 1.83, "O237": -0.91}}, "top": {"iao_charges": {"H267": 0.17, "Si203": 1.56, "Si199": 1.46, "O237": -0.9}, "localised orbitals over the valence edge of Al₀.₂₅Ga₀.₇₅N": [{"eV": -0.53, "spin": "both", "filling": 1.0, "largest_shares": {"H267": 0.22, "Si199": 0.15, "Si203": 0.12, "O221": 0.09}}, {"eV": 3.94, "spin": "both", "filling": 0.0, "largest_shares": {"Si203": 0.27, "Si199": 0.14, "H267": 0.09, "O223": 0.06}}]}, "end": {"iao_charges": {"H267": 0.41, "Si203": 1.39, "Si199": 1.39, "O237": -0.91}, "localised orbitals over the valence edge of Al₀.₂₅Ga₀.₇₅N": [{"eV": -0.79, "spin": "both", "filling": 1.0, "largest_shares": {"Si203": 0.14, "Si199": 0.14, "O171": 0.09, "O158": 0.09}}, {"eV": 5.42, "spin": "both", "filling": 0.0, "largest_shares": {"Si203": 0.18, "Si199": 0.17, "O223": 0.06, "O237": 0.05}}]}}, "ends_in_HSE06": {"start": [{"atom": "H267", "bonds_angstrom": {"Si203": 1.467}}, {"atom": "Si203", "bonds_angstrom": {"H267": 1.467, "O223": 1.629, "O235": 1.636, "O224": 1.642}, "bond_angles_degrees": [107.6, 107.8, 109.5, 110.1, 110.4, 111.4]}, {"atom": "Si199", "bonds_angstrom": {"O210": 1.597, "O237": 1.601, "O258": 1.602, "O164": 1.794}, "bond_angles_degrees": [99.5, 105.7, 106.1, 109.8, 117.4, 118.7]}, {"atom": "O237", "bonds_angstrom": {"Si199": 1.601, "Si188": 1.618}, "bond_angles_degrees": [143.8]}], "end": [{"atom": "H267", "bonds_angstrom": {"O221": 0.992}}, {"atom": "Si203", "bonds_angstrom": {"O223": 1.636, "O224": 1.643, "O235": 1.663}, "bond_angles_degrees": [101.9, 107.1, 107.5]}, {"atom": "Si199", "bonds_angstrom": {"O210": 1.615, "O258": 1.628, "O237": 1.671}, "bond_angles_degrees": [101.3, 107.0, 111.3]}, {"atom": "O237", "bonds_angstrom": {"Si188": 1.626, "Si199": 1.671}, "bond_angles_degrees": [168.1]}]}, "near_atoms_in_HSE06_angstrom": {"start": {"H267": [1.54, -0.01, -1.29], "O221": [-1.05, 0.62, 0.21], "Si199": [2.01, -1.68, 2.33], "Si203": [1.28, 1.38, -1.68], "Si207": [-1.63, 1.13, -1.23], "O235": [-0.3, 1.57, -2.06], "O237": [0.43, -1.87, 2.16], "Si187": [-1.03, 1.45, 1.61], "O224": [1.72, 2.35, -0.43], "O239": [-1.66, -2.13, -0.74], "O240": [-0.93, 0.28, 2.72], "O210": [2.69, -0.42, 1.63], "Si188": [-1.01, -1.33, 2.65], "O254": [-2.45, -0.05, -2.0], "Si193": [1.62, 2.86, 1.1], "O258": [2.68, -3.03, 1.77], "O257": [-2.25, -1.86, 1.8], "O223": [2.15, 1.74, -3.02], "Si182": [-2.18, -1.65, -2.2], "Si177": [-2.72, -2.55, 0.41], "Si183": [3.6, 0.84, 2.13], "O253": [-1.19, -1.96, 4.17], "O232": [-4.21, -1.96, 0.02], "Si200": [3.59, -3.63, 0.53], "O219": [3.51, -0.44, -3.49], "O164": [2.08, -1.36, 4.1], "Si178": [3.36, 1.1, -3.88], "O249": [3.96, 0.38, 3.67], "Si179": [3.0, -0.11, 4.88], "Ga161": [1.31, -3.04, 5.09], "O154": [3.11, 1.25, -5.49], "Ga142": [1.21, 1.61, -7.21]}, "top, those over 0.1 Å from the start": {"H267": [0.0, 0.0, 0.0], "O221": [-1.1, 0.51, 0.25], "Si199": [1.5, -1.28, 0.73], "Si203": [1.15, 1.14, -1.44], "Si207": [-1.8, 0.98, -1.23], "O235": [-0.38, 1.32, -1.97], "O237": [0.34, -1.64, 1.82], "Si187": [-1.2, 1.42, 1.7], "O224": [1.6, 2.21, -0.32], "O239": [-1.72, -2.23, -0.74], "O240": [-1.1, 0.25, 2.76], "O210": [2.74, -0.43, 1.3], "O254": [-2.6, -0.2, -1.97], "Si193": [1.48, 2.79, 1.22], "O258": [2.03, -2.73, 0.27], "O257": [-2.33, -1.94, 1.76], "O223": [2.11, 1.17, -2.72], "Si182": [-2.27, -1.81, -2.21], "Si177": [-2.78, -2.69, 0.41], "Si183": [3.47, 0.77, 2.13], "O232": [-4.29, -2.18, 0.01], "Si200": [3.32, -3.73, 0.15], "O219": [3.51, -0.77, -3.52], "O164": [1.69, -1.11, 4.66], "Si178": [3.35, 0.79, -3.76], "O249": [3.76, 0.21, 3.62], "Si179": [2.84, -0.04, 4.97], "Ga161": [1.32, -2.85, 5.12], "O154": [3.15, 1.1, -5.35]}, "end, those over 0.1 Å from the start": {"H267": [-1.54, -0.53, 0.19], "O221": [-1.66, 0.45, 0.25], "Si199": [1.51, -1.17, 0.56], "Si203": [1.2, 0.8, -1.28], "Si207": [-1.89, 1.06, -1.34], "O235": [-0.35, 1.14, -1.78], "O237": [0.22, -1.4, 1.59], "Si187": [-1.4, 1.45, 1.66], "O224": [1.69, 2.04, -0.31], "O239": [-1.87, -1.96, -0.72], "O240": [-1.28, 0.31, 2.74], "O210": [2.75, -0.47, 1.32], "Si188": [-1.1, -1.3, 2.54], "O254": [-2.7, -0.08, -2.15], "Si193": [1.42, 2.68, 1.16], "O258": [1.95, -2.71, 0.25], "O257": [-2.39, -1.89, 1.75], "O223": [2.04, 0.92, -2.68], "Si182": [-2.36, -1.69, -2.28], "Si177": [-2.9, -2.6, 0.39], "Si183": [3.42, 0.76, 2.14], "O253": [-1.2, -1.94, 4.03], "O232": [-4.41, -2.12, 0.0], "Si200": [3.22, -3.74, 0.16], "O219": [3.61, -0.7, -3.9], "O164": [1.7, -1.11, 4.66], "Si178": [3.18, 0.84, -3.86], "O249": [3.76, 0.23, 3.63], "Si179": [2.85, -0.04, 4.98], "Ga161": [1.34, -2.85, 5.13], "O154": [2.82, 1.23, -5.44], "Ga142": [1.27, 1.6, -7.06]}}, "other_routes_in_r²SCAN": ["Its start relaxed to quite another structure.", "Its start relaxed to quite another structure.", "Its start relaxed to quite another structure.", "Its start relaxed to quite another structure.", "Its start relaxed to quite another structure."], "run_times": ["r²SCAN relaxation in our DFT code (266 atoms): 43 s on 16 vCPUs (AMD EPYC).", "r²SCAN single point with a search for lower states in our DFT code (266 atoms): 146 s on 16 vCPUs (AMD EPYC).", "sketches of the reaction's routes from a model of springs: 5 s on 2 vCPUs (AMD EPYC).", "searches for saddles and their ends with a learned potential, and not DFT (266 atoms): 33 s on one shared H100.", "r²SCAN single point in our DFT code, 7 runs (266 atoms): 48 to 97 s each on 16 vCPUs (AMD EPYC, AMD EPYC 9755, Intel Xeon).", "r²SCAN relaxation of a reaction's end in our DFT code, 14 runs (266 atoms): 139 to 557 s each on 16 vCPUs (AMD EPYC, Intel Xeon, Intel Xeon 6975P-C, Intel Xeon Platinum 8488C).", "search of the reaction's routes with the learned potential PET-MAD (266 atoms): 994 s on 16 vCPUs (AMD EPYC).", "r²SCAN elastic band in our DFT code (266 atoms): 1,922 s on 16 vCPUs (Intel Xeon).", "r²SCAN single point with a search for lower states in our DFT code, 3 runs (266 atoms): 12 to 16 s each on one H100.", "HSE06 relaxation in our DFT code (266 atoms): 25 s on one H100.", "HSE06 single point with a search for lower states in our DFT code (266 atoms): 35 s on one H200.", "HSE06 relaxation of a reaction's end in our DFT code, 2 runs (266 atoms): 18 s each on one H100.", "HSE06 elastic band in our DFT code (266 atoms): 153 s on one H100.", "HSE06 single point with a search for lower states in our DFT code, 3 runs (266 atoms): 37 to 39 s each on one H100.", "HISS single point with a search for lower states in our DFT code, 4 runs (266 atoms): 52 to 73 s each on one H100.", "r²SCAN displacements of hydrogen in our DFT code, 3 runs (266 atoms): 256 to 312 s each on 16 vCPUs (Intel Xeon 6975P-C)."]}